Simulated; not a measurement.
{"material": "BaSi on 4H-SiC(0001)", "family": "contacts to silicon carbide", "design": {"semiconductor": "4H-SiC", "face": "(0001)", "contact": "BaSi"}, "name": "BaSi on 4H-SiC(0001)", "semiconductor": "4H-SiC", "semiconductor_face": "(0001)", "contact": "BaSi", "contact_structure": "relaxed from COD 2311051", "contact_space_group": "Cmcm", "spin": "none, so any magnetic order is left out", "terminating_element": null, "segregated_element": null, "method": "Periodic cells of alternating semiconductor and contact, each with two interfaces and its own orientation of the contact, which takes the strain. The learned potential PET-MAD chose each cell's endings and arrangement. Our DFT code then relaxed all but the semiconductor's middle in r²SCAN (PAW, 480 eV). The potential searched cell 2 twice, on slabs with 6 and with 12 Å of the contact, and the first structure was kept unless the second was over 0.02 J/m² lower by that potential. A barrier joins r²SCAN's Fermi level to the bulk's HSE06 band edges through the electrostatic potential in that middle, with spin–orbit coupling in the valence edge. It is the named face's, and the interface energy is the mean of that face's and the opposite one's. The interface energy is against the bulk semiconductor and the strained contact, whose strain energy is the learned potential's, at the chemical potentials given, which are in the middle of any range that is left free, and against the pure element for any added atoms. That with no reservoir has each cell at the potentials that favour it least, of those that the two crystals allow. A relaxation has settled once its forces are under 0.12 eV/Å and the next step promises under 0.03 eV, or once they are under 0.35 eV/Å and two steps have gained under 0.03 eV.", "check_against_measurements": {"summary": "This method failed its comparison with measurements on such contacts. Against 8 published barriers of cleanly laid or reacted contacts on bare 6H-SiC, it was 0.39 eV off (root mean square), and 0.18 eV too high on average. Seven more, on oxygen-covered 3C-SiC, were 0.71 eV too low. Over all 15, the difference between two contacts was 0.51 eV off, which is worse than the 0.41 eV of predicting none, and had the right sign in only 12 of 23 pairs that differ by 0.2 eV or more. Most compounds, and interface energies, are unchecked. The calculated gaps are 0.11 to 0.14 eV under the measured ones in Hara's thesis (Kyoto University). So these values are this method's, and aren't known to be a real contact's.", "properties": {}}, "notes": ["on this polar face the barrier is rough, as the potential's slope in the semiconductor's middle is followed in a straight line to the face", "every interface is clean and at 0 K; the search lets the outer 3 to 4 Å of each crystal mix, which for a reactive metal can take up most or all of the contact, as that may be only 11 Å thick", "the search is short and can miss the lowest arrangement, and the barriers have no image lowering or band bending", "the k-mesh is shifted to leave out the zone's centre, so states at a band's very edge aren't sampled; a negative barrier means that the Fermi level lies in the band, and its size is rough", "VASP supplied the band edges' small steps from the k-mesh to the true extrema, and the spin–orbit shift", "the search could add or remove outer atoms, so the element that meets the contact needn't be the one that usually ends this face"], "caution": "Some of these results are doubtful; see the notes after them.", "electron_barrier_eV": 0.97, "hole_barrier_eV": 2.17, "hse06_band_gap_eV": 3.14, "interface_energy_J_per_m2": 1.76, "interface_energy_with_no_reservoir_J_per_m2": 1.79, "values_are": "means over the cells", "cells_without_a_result": 0, "barrier_standard_error_eV": 0.19, "barrier_standard_error_is": "from these cells' scatter", "chemical_potentials_against_the_elements_eV": {"Si": -0.36, "C": -0.36, "Ba": -0.71}, "cells": [{"contact_face": "(021)", "contact_strains_percent": [5.2, 5.1], "area_angstrom2": 41.0, "formula": "C45Ba8Si53", "electron_barrier_eV": 1.31, "hole_barrier_eV": 1.83, "interface_energy_J_per_m2": 1.54, "rough_electron_barrier_at_the_opposite_face_eV": null, "k_mesh": [6, 4, 1], "largest_force_eV_per_angstrom": 0.059, "relaxation_settled": true, "thickest_mixed_layer_angstrom": 0.0, "contact_atoms": 16, "contact_atoms_over_3.6_angstrom_from_the_semiconductors": 10, "structure_from_the_learned_potential": {"lattice_angstrom": [[0.0, 5.327, 0.0], [-7.689, -2.664, 0.0], [2.711, -0.789, 36.071]], "species": ["Si", "Si", "Ba", "Ba", "Si", "C", "C", "C", "C", "C", "Si", "Si", "Si", "Si", "Si", "C", "C", "C", "C", "C", "Si", "Si", "Si", "Si", "Si", "C", "C", "C", "C", "C", "Si", "Si", "Si", "Si", "Si", "C", "C", "C", "C", "C", "Si", "Si", "Si", "Si", "Si", "C", "C", "C", "C", "C", "Si", "Si", "Si", "Si", "Si", "C", "C", "C", "C", "C", "Si", "Si", "Si", "Si", "Si", "C", "C", "C", "C", "C", "Si", "Si", "Si", "Si", "Si", "C", "C", "C", "C", "C", "Si", "Si", "Si", "Si", "Si", "C", "C", "C", "C", "C", "Si", "Si", "Si", "Si", "Si", "Si", "Ba", "Ba", "Si", "Si", "Ba", "Ba", "Si", "Si", "Ba", "Ba"], "cartesian_positions_angstrom": [[-5.395, -1.752, -14.877], [-3.041, 3.575, -13.959], [-0.834, 0.998, -12.775], [-4.973, 0.874, -12.711], [-3.084, 3.539, -11.493], [-3.08, -0.116, -10.431], [-1.64, 2.698, -10.437], [-4.513, 2.699, -10.421], [-7.69, -2.632, -10.384], [-6.166, 0.025, -10.386], [-6.178, 1.802, -9.841], [-7.671, -0.862, -9.821], [-3.074, 1.679, -9.747], [-1.459, 4.465, -9.728], [-4.701, -0.868, -9.717], [-6.133, 1.793, -7.902], [-0.022, 1.792, -7.894], [-3.076, 1.737, -7.873], [-1.534, 4.435, -7.854], [-4.621, -0.89, -7.848], [-7.674, 0.892, -7.251], [-6.169, -1.774, -7.249], [-3.076, 3.539, -7.248], [-1.528, 0.883, -7.233], [-4.626, 0.886, -7.234], [-1.536, 0.888, -5.344], [-6.157, -1.775, -5.353], [-7.683, 0.889, -5.354], [-3.075, 3.545, -5.354], [-4.615, 0.889, -5.344], [-7.688, -0.886, -4.724], [-4.616, -0.89, -4.729], [-6.153, 1.778, -4.724], [-1.535, 4.436, -4.728], [-3.076, 1.773, -4.723], [-7.69, -0.888, -2.836], [-4.614, -0.888, -2.836], [-6.152, 1.776, -2.836], [-1.538, 4.44, -2.836], [-3.076, 1.776, -2.836], [-6.152, 0.0, -2.205], [-3.076, 0.0, -2.205], [-4.614, 2.664, -2.205], [0.0, 0.0, -2.205], [-1.538, 2.664, -2.205], [-6.152, 0.0, -0.312], [-3.076, 0.0, -0.312], [-4.614, 2.664, -0.312], [0.0, 0.0, -0.312], [-1.538, 2.664, -0.312], [-7.69, -0.888, 0.312], [-4.614, -0.888, 0.312], [-6.152, 1.776, 0.312], [-1.538, 4.44, 0.312], [-3.076, 1.776, 0.312], [-7.69, -0.888, 2.199], [-4.614, -0.888, 2.199], [-6.152, 1.776, 2.199], [-1.538, 4.44, 2.199], [-3.076, 1.776, 2.199], [-1.538, 0.888, 2.83], [-6.152, -1.776, 2.83], [-7.69, 0.888, 2.83], [-3.076, 3.552, 2.83], [-4.614, 0.888, 2.83], [-1.538, 0.89, 4.734], [-6.15, -1.774, 4.735], [-7.688, 0.893, 4.721], [-3.081, 3.55, 4.73], [-4.607, 0.886, 4.73], [-7.688, -0.875, 5.341], [-4.615, -0.886, 5.359], [-6.143, 1.77, 5.339], [-1.544, 4.434, 5.338], [-3.073, 1.778, 5.359], [-1.547, 4.429, 7.227], [-6.141, 1.766, 7.23], [-7.688, -0.867, 7.241], [-3.071, 1.78, 7.267], [-4.615, -0.885, 7.268], [-7.689, 2.665, 7.773], [-3.07, 0.002, 7.878], [-4.616, 2.664, 7.881], [-6.146, 0.002, 7.896], [-1.541, 2.666, 7.895], [-0.004, 0.012, 9.608], [-3.054, 0.001, 9.778], [-4.636, 2.663, 9.783], [-1.544, 2.669, 9.874], [-6.15, 0.005, 9.877], [-6.209, 1.835, 10.349], [-1.487, 4.494, 10.35], [-0.005, 1.715, 10.376], [-4.553, -0.913, 10.487], [-3.133, 1.746, 10.492], [-0.007, 0.048, 12.276], [-5.755, 0.106, 13.305], [-2.166, 2.833, 13.377], [-7.692, -2.529, 14.706], [-5.268, 2.795, 15.534], [-3.218, 0.135, 16.59], [-7.219, 0.139, 16.826], [-5.154, 2.793, 17.994], [-2.746, 2.793, 18.738], [-0.73, 0.136, 19.927], [-4.732, 0.136, 20.123]]}, "structure_relaxed_in_r2scan": {"lattice_angstrom": [[0.0, 5.327, 0.0], [-7.689, -2.664, 0.0], [2.704, -0.751, 36.054]], "species": ["Si", "Si", "Ba", "Ba", "Si", "C", "C", "C", "C", "C", "Si", "Si", "Si", "Si", "Si", "C", "C", "C", "C", "C", "Si", "Si", "Si", "Si", "Si", "C", "C", "C", "C", "C", "Si", "Si", "Si", "Si", "Si", "C", "C", "C", "C", "C", "Si", "Si", "Si", "Si", "Si", "C", "C", "C", "C", "C", "Si", "Si", "Si", "Si", "Si", "C", "C", "C", "C", "C", "Si", "Si", "Si", "Si", "Si", "C", "C", "C", "C", "C", "Si", "Si", "Si", "Si", "Si", "C", "C", "C", "C", "C", "Si", "Si", "Si", "Si", "Si", "C", "C", "C", "C", "C", "Si", "Si", "Si", "Si", "Si", "Si", "Ba", "Ba", "Si", "Si", "Ba", "Ba", "Si", "Si", "Ba", "Ba"], "cartesian_positions_angstrom": [[-5.368, -1.737, -14.893], [-3.003, 3.556, -13.963], [-0.734, 1.05, -12.766], [-4.905, 0.865, -12.685], [-3.069, 3.55, -11.512], [-3.082, -0.109, -10.425], [-1.641, 2.706, -10.444], [-4.51, 2.706, -10.433], [-7.699, -2.636, -10.379], [-6.165, 0.018, -10.394], [-6.182, 1.798, -9.846], [-7.671, -0.862, -9.813], [-3.075, 1.697, -9.748], [-1.469, 4.466, -9.72], [-4.696, -0.871, -9.714], [-6.134, 1.794, -7.906], [-0.027, 1.795, -7.893], [-3.078, 1.74, -7.873], [-1.538, 4.435, -7.85], [-4.623, -0.89, -7.847], [-7.676, 0.895, -7.253], [-6.171, -1.773, -7.252], [-3.079, 3.54, -7.248], [-1.533, 0.885, -7.233], [-4.628, 0.888, -7.237], [-1.539, 0.888, -5.342], [-6.161, -1.774, -5.352], [-7.685, 0.89, -5.352], [-3.078, 3.544, -5.351], [-4.617, 0.889, -5.345], [-7.691, -0.885, -4.724], [-4.618, -0.89, -4.729], [-6.154, 1.778, -4.724], [-1.538, 4.437, -4.728], [-3.078, 1.773, -4.722], [-7.69, -0.888, -2.836], [-4.614, -0.888, -2.836], [-6.152, 1.776, -2.836], [-1.538, 4.44, -2.836], [-3.076, 1.776, -2.836], [-6.152, 0.0, -2.205], [-3.076, 0.0, -2.205], [-4.614, 2.664, -2.205], [0.0, 0.0, -2.205], [-1.538, 2.664, -2.205], [-6.152, 0.0, -0.312], [-3.076, 0.0, -0.312], [-4.614, 2.664, -0.312], [0.0, 0.0, -0.312], [-1.538, 2.664, -0.312], [-7.69, -0.888, 0.312], [-4.614, -0.888, 0.312], [-6.152, 1.776, 0.312], [-1.538, 4.44, 0.312], [-3.076, 1.776, 0.312], [-7.69, -0.888, 2.199], [-4.614, -0.888, 2.199], [-6.152, 1.776, 2.199], [-1.538, 4.44, 2.199], [-3.076, 1.776, 2.199], [-1.538, 0.888, 2.83], [-6.152, -1.776, 2.83], [-7.69, 0.888, 2.83], [-3.076, 3.552, 2.83], [-4.614, 0.888, 2.83], [-1.534, 0.887, 4.732], [-6.149, -1.779, 4.732], [-7.686, 0.89, 4.717], [-3.081, 3.546, 4.726], [-4.604, 0.881, 4.727], [-7.685, -0.877, 5.346], [-4.614, -0.89, 5.363], [-6.139, 1.764, 5.34], [-1.544, 4.429, 5.337], [-3.071, 1.774, 5.361], [-1.544, 4.422, 7.218], [-6.134, 1.757, 7.225], [-7.682, -0.874, 7.241], [-3.07, 1.773, 7.262], [-4.61, -0.892, 7.268], [-7.684, 2.656, 7.763], [-3.064, -0.008, 7.886], [-4.612, 2.655, 7.894], [-6.138, -0.006, 7.912], [-1.539, 2.659, 7.899], [0.008, 0.001, 9.59], [-3.037, -0.027, 9.773], [-4.627, 2.636, 9.786], [-1.538, 2.654, 9.868], [-6.131, -0.01, 9.897], [-6.206, 1.831, 10.343], [-1.468, 4.483, 10.325], [0.001, 1.703, 10.36], [-4.508, -0.953, 10.564], [-3.132, 1.704, 10.538], [-0.027, 0.07, 12.25], [-5.872, 0.124, 13.223], [-2.332, 3.026, 13.303], [-7.71, -2.49, 14.687], [-5.317, 2.833, 15.5], [-3.231, 0.195, 16.506], [-7.261, 0.173, 16.796], [-5.178, 2.852, 17.968], [-2.764, 2.818, 18.691], [-0.719, 0.168, 19.909], [-4.706, 0.174, 20.112]]}}, {"contact_face": "(001)", "contact_strains_percent": [5.2, 2.1], "area_angstrom2": 65.5, "formula": "C64Ba15Si81", "electron_barrier_eV": 0.92, "hole_barrier_eV": 2.21, "interface_energy_J_per_m2": 1.83, "rough_electron_barrier_at_the_opposite_face_eV": null, "k_mesh": [6, 2, 1], "largest_force_eV_per_angstrom": 0.114, "relaxation_settled": true, "thickest_mixed_layer_angstrom": 0.0, "contact_atoms": 29, "contact_atoms_over_3.6_angstrom_from_the_semiconductors": 17, "structure_from_the_learned_potential": {"lattice_angstrom": [[0.0, 5.327, 0.0], [-12.303, 0.0, 0.0], [-3.158, 0.241, 34.508]], "species": ["Ba", "Ba", "Si", "Si", "Si", "Si", "Ba", "Ba", "Ba", "Si", "Si", "Si", "C", "C", "C", "C", "C", "C", "C", "C", "Si", "Si", "Si", "Si", "Si", "Si", "Si", "Si", "C", "C", "C", "C", "C", "C", "C", "C", "Si", "Si", "Si", "Si", "Si", "Si", "Si", "Si", "C", "C", "C", "C", "C", "C", "C", "C", "Si", "Si", "Si", "Si", "Si", "Si", "Si", "Si", "C", "C", "C", "C", "C", "C", "C", "C", "Si", "Si", "Si", "Si", "Si", "Si", "Si", "Si", "C", "C", "C", "C", "C", "C", "C", "C", "Si", "Si", "Si", "Si", "Si", "Si", "Si", "Si", "C", "C", "C", "C", "C", "C", "C", "C", "Si", "Si", "Si", "Si", "Si", "Si", "Si", "Si", "C", "C", "C", "C", "C", "C", "C", "C", "Si", "Si", "Si", "Si", "Si", "Si", "Si", "Si", "C", "C", "C", "C", "C", "C", "C", "C", "Si", "Si", "Si", "Si", "Si", "Si", "Si", "Si", "Si", "Si", "Ba", "Ba", "Ba", "Ba", "Si", "Si", "Ba", "Ba", "Si", "Si", "Si", "Si", "Ba", "Ba", "Ba", "Ba", "Si", "Si"], "cartesian_positions_angstrom": [[-0.248, 2.806, -13.62], [-6.626, 0.283, -13.192], [-10.441, 0.136, -12.793], [-4.276, 2.832, -12.591], [-0.137, 5.323, -11.392], [-6.505, 3.095, -11.311], [-9.915, 2.504, -10.387], [-3.919, 5.271, -10.268], [-1.699, 2.627, -10.212], [-7.481, 4.782, -9.811], [-6.582, 1.539, -9.67], [-12.24, 5.301, -8.978], [-1.426, 4.463, -7.947], [-7.68, 4.476, -7.928], [0.002, 1.639, -7.901], [-10.854, 4.466, -7.9], [-3.071, 1.769, -7.88], [-4.588, 4.463, -7.824], [-6.178, 1.8, -7.872], [-9.256, 1.798, -7.795], [-9.233, 3.561, -7.314], [-3.101, 3.537, -7.305], [-6.111, 3.595, -7.298], [-4.602, 0.894, -7.252], [-7.74, 0.931, -7.237], [-12.291, 3.439, -7.234], [-1.611, 0.886, -7.2], [-10.699, 0.907, -7.169], [-12.301, 3.507, -5.351], [-1.541, 0.872, -5.325], [-9.232, 3.581, -5.381], [-10.77, 0.878, -5.303], [-6.16, 3.558, -5.369], [-7.687, 0.892, -5.339], [-3.051, 3.558, -5.371], [-4.619, 0.91, -5.342], [-10.761, 4.428, -4.721], [-12.308, 1.749, -4.702], [-7.686, 4.448, -4.733], [-9.221, 1.789, -4.732], [-4.613, 4.449, -4.752], [-6.154, 1.789, -4.729], [-1.538, 4.422, -4.723], [-3.082, 1.783, -4.727], [-10.765, 4.44, -2.836], [-12.303, 1.776, -2.836], [-7.69, 4.44, -2.836], [-9.227, 1.776, -2.836], [-4.614, 4.44, -2.836], [-6.152, 1.776, -2.836], [-1.538, 4.44, -2.836], [-3.076, 1.776, -2.836], [-9.227, 5.327, -2.205], [-10.765, 2.664, -2.205], [-6.152, 5.327, -2.205], [-7.69, 2.664, -2.205], [-3.076, 5.327, -2.205], [-4.614, 2.664, -2.205], [0.0, 0.0, -2.205], [-1.538, 2.664, -2.205], [-9.227, 5.327, -0.312], [-10.765, 2.664, -0.312], [-6.152, 5.327, -0.312], [-7.69, 2.664, -0.312], [-3.076, 5.327, -0.312], [-4.614, 2.664, -0.312], [0.0, 0.0, -0.312], [-1.538, 2.664, -0.312], [-10.765, 4.44, 0.312], [-12.303, 1.776, 0.312], [-7.69, 4.44, 0.312], [-9.227, 1.776, 0.312], [-4.614, 4.44, 0.312], [-6.152, 1.776, 0.312], [-1.538, 4.44, 0.312], [-3.076, 1.776, 0.312], [-10.765, 4.44, 2.199], [-12.303, 1.776, 2.199], [-7.69, 4.44, 2.199], [-9.227, 1.776, 2.199], [-4.614, 4.44, 2.199], [-6.152, 1.776, 2.199], [-1.538, 4.44, 2.199], [-3.076, 1.776, 2.199], [-12.303, 3.552, 2.83], [-1.538, 0.888, 2.83], [-9.227, 3.552, 2.83], [-10.765, 0.888, 2.83], [-6.152, 3.552, 2.83], [-7.69, 0.888, 2.83], [-3.076, 3.552, 2.83], [-4.614, 0.888, 2.83], [-12.306, 3.555, 4.728], [-1.535, 0.886, 4.73], [-9.223, 3.554, 4.729], [-10.764, 0.893, 4.731], [-6.148, 3.552, 4.732], [-7.693, 0.886, 4.732], [-3.077, 3.552, 4.732], [-4.614, 0.894, 4.73], [-10.765, 4.441, 5.338], [-12.303, 1.781, 5.348], [-7.682, 4.436, 5.353], [-9.226, 1.782, 5.352], [-4.612, 4.451, 5.345], [-6.162, 1.774, 5.346], [-1.543, 4.438, 5.352], [-3.068, 1.772, 5.344], [-10.763, 4.442, 7.224], [-3.064, 1.77, 7.244], [-4.609, 4.459, 7.246], [-12.302, 1.784, 7.247], [-6.169, 1.772, 7.248], [-9.227, 1.785, 7.255], [-7.674, 4.431, 7.259], [-1.546, 4.437, 7.257], [-4.616, 2.667, 7.791], [-9.219, 5.323, 7.838], [-12.304, 5.328, 7.845], [-10.769, 2.677, 7.868], [-1.531, 2.664, 7.886], [-6.15, 5.331, 7.891], [-3.068, 5.33, 7.895], [-7.698, 2.664, 7.908], [-4.625, 2.674, 9.637], [-9.204, 5.309, 9.699], [-12.31, 5.315, 9.716], [-10.778, 2.684, 9.79], [-1.539, 2.662, 9.82], [-6.139, 5.336, 9.85], [-3.069, 5.333, 9.876], [-7.708, 2.664, 9.884], [-3.124, 1.834, 10.357], [-10.754, 4.498, 10.365], [-4.609, 4.393, 10.376], [-9.289, 1.702, 10.39], [-6.111, 1.822, 10.39], [-12.282, 1.72, 10.412], [-1.483, 4.432, 10.507], [-7.712, 4.478, 10.516], [-4.572, 2.848, 12.304], [-10.672, 0.684, 12.334], [-8.629, 3.096, 13.394], [-2.599, 0.36, 13.361], [-12.427, 3.209, 13.573], [-6.314, 0.304, 13.558], [-4.308, 3.054, 14.668], [-10.349, 0.439, 14.659], [-10.416, 3.1, 16.881], [-4.379, 0.407, 16.914], [-6.453, 3.052, 15.96], [-12.509, 0.472, 15.847], [-5.996, 3.075, 18.34], [-12.082, 0.436, 18.215], [-14.188, 3.085, 17.177], [-8.094, 0.424, 17.388], [-12.022, 3.108, 20.334], [-5.911, 0.414, 20.551], [-8.093, 3.117, 19.618], [-14.224, 0.399, 19.388]]}, "structure_relaxed_in_r2scan": {"lattice_angstrom": [[0.0, 5.327, 0.0], [-12.303, 0.0, 0.0], [-3.047, 0.211, 34.585]], "species": ["Ba", "Ba", "Si", "Si", "Si", "Si", "Ba", "Ba", "Ba", "Si", "Si", "Si", "C", "C", "C", "C", "C", "C", "C", "C", "Si", "Si", "Si", "Si", "Si", "Si", "Si", "Si", "C", "C", "C", "C", "C", "C", "C", "C", "Si", "Si", "Si", "Si", "Si", "Si", "Si", "Si", "C", "C", "C", "C", "C", "C", "C", "C", "Si", "Si", "Si", "Si", "Si", "Si", "Si", "Si", "C", "C", "C", "C", "C", "C", "C", "C", "Si", "Si", "Si", "Si", "Si", "Si", "Si", "Si", "C", "C", "C", "C", "C", "C", "C", "C", "Si", "Si", "Si", "Si", "Si", "Si", "Si", "Si", "C", "C", "C", "C", "C", "C", "C", "C", "Si", "Si", "Si", "Si", "Si", "Si", "Si", "Si", "C", "C", "C", "C", "C", "C", "C", "C", "Si", "Si", "Si", "Si", "Si", "Si", "Si", "Si", "C", "C", "C", "C", "C", "C", "C", "C", "Si", "Si", "Si", "Si", "Si", "Si", "Si", "Si", "Si", "Si", "Ba", "Ba", "Ba", "Ba", "Si", "Si", "Ba", "Ba", "Si", "Si", "Si", "Si", "Ba", "Ba", "Ba", "Ba", "Si", "Si"], "cartesian_positions_angstrom": [[-0.245, 2.812, -13.638], [-6.718, 0.31, -13.08], [-10.418, 0.167, -12.861], [-4.416, 2.888, -12.622], [-0.095, 5.308, -11.41], [-6.574, 3.104, -11.314], [-9.921, 2.535, -10.396], [-3.896, 5.238, -10.246], [-1.678, 2.6, -10.166], [-7.498, 4.803, -9.811], [-6.538, 1.556, -9.665], [-12.214, 5.304, -8.998], [-1.419, 4.468, -7.957], [-7.677, 4.472, -7.918], [0.009, 1.65, -7.902], [-10.847, 4.47, -7.907], [-3.066, 1.762, -7.886], [-4.594, 4.458, -7.829], [-6.172, 1.798, -7.852], [-9.245, 1.794, -7.812], [-9.228, 3.556, -7.315], [-3.102, 3.531, -7.304], [-6.117, 3.592, -7.284], [-4.595, 0.892, -7.247], [-7.732, 0.928, -7.23], [-12.286, 3.457, -7.231], [-1.594, 0.885, -7.195], [-10.696, 0.908, -7.173], [-12.3, 3.512, -5.35], [-1.538, 0.871, -5.322], [-9.23, 3.578, -5.38], [-10.768, 0.879, -5.306], [-6.159, 3.555, -5.36], [-7.684, 0.889, -5.334], [-3.052, 3.556, -5.371], [-4.62, 0.905, -5.339], [-10.758, 4.43, -4.727], [-12.306, 1.753, -4.708], [-7.685, 4.446, -4.734], [-9.219, 1.788, -4.735], [-4.614, 4.446, -4.75], [-6.152, 1.787, -4.728], [-1.539, 4.422, -4.727], [-3.081, 1.781, -4.73], [-10.765, 4.44, -2.836], [-12.303, 1.776, -2.836], [-7.69, 4.44, -2.836], [-9.227, 1.776, -2.836], [-4.614, 4.44, -2.836], [-6.152, 1.776, -2.836], [-1.538, 4.44, -2.836], [-3.076, 1.776, -2.836], [-9.227, 5.327, -2.205], [-10.765, 2.664, -2.205], [-6.152, 5.327, -2.205], [-7.69, 2.664, -2.205], [-3.076, 5.327, -2.205], [-4.614, 2.664, -2.205], [0.0, 0.0, -2.205], [-1.538, 2.664, -2.205], [-9.227, 5.327, -0.312], [-10.765, 2.664, -0.312], [-6.152, 5.327, -0.312], [-7.69, 2.664, -0.312], [-3.076, 5.327, -0.312], [-4.614, 2.664, -0.312], [0.0, 0.0, -0.312], [-1.538, 2.664, -0.312], [-10.765, 4.44, 0.312], [-12.303, 1.776, 0.312], [-7.69, 4.44, 0.312], [-9.227, 1.776, 0.312], [-4.614, 4.44, 0.312], [-6.152, 1.776, 0.312], [-1.538, 4.44, 0.312], [-3.076, 1.776, 0.312], [-10.765, 4.44, 2.199], [-12.303, 1.776, 2.199], [-7.69, 4.44, 2.199], [-9.227, 1.776, 2.199], [-4.614, 4.44, 2.199], [-6.152, 1.776, 2.199], [-1.538, 4.44, 2.199], [-3.076, 1.776, 2.199], [-12.303, 3.552, 2.83], [-1.538, 0.888, 2.83], [-9.227, 3.552, 2.83], [-10.765, 0.888, 2.83], [-6.152, 3.552, 2.83], [-7.69, 0.888, 2.83], [-3.076, 3.552, 2.83], [-4.614, 0.888, 2.83], [-12.305, 3.556, 4.726], [-1.532, 0.885, 4.73], [-9.22, 3.556, 4.726], [-10.761, 0.895, 4.73], [-6.145, 3.552, 4.73], [-7.69, 0.884, 4.731], [-3.075, 3.551, 4.731], [-4.613, 0.895, 4.73], [-10.762, 4.442, 5.335], [-12.301, 1.784, 5.349], [-7.678, 4.434, 5.356], [-9.221, 1.785, 5.35], [-4.609, 4.451, 5.346], [-6.16, 1.775, 5.349], [-1.542, 4.436, 5.357], [-3.064, 1.772, 5.348], [-10.759, 4.445, 7.212], [-3.059, 1.772, 7.244], [-4.604, 4.459, 7.239], [-12.3, 1.787, 7.243], [-6.163, 1.776, 7.246], [-9.218, 1.788, 7.248], [-7.669, 4.434, 7.26], [-1.543, 4.435, 7.261], [-4.61, 2.671, 7.792], [-9.215, 5.326, 7.838], [-12.3, 5.33, 7.846], [-10.761, 2.682, 7.858], [-1.528, 2.662, 7.906], [-6.14, 5.334, 7.898], [-3.067, 5.332, 7.909], [-7.69, 2.668, 7.918], [-4.609, 2.686, 9.627], [-9.204, 5.315, 9.688], [-12.29, 5.319, 9.7], [-10.758, 2.69, 9.772], [-1.518, 2.65, 9.859], [-6.127, 5.348, 9.84], [-3.061, 5.338, 9.876], [-7.695, 2.668, 9.906], [-3.128, 1.839, 10.376], [-10.748, 4.497, 10.346], [-4.606, 4.399, 10.385], [-9.285, 1.703, 10.386], [-6.082, 1.829, 10.396], [-12.239, 1.712, 10.413], [-1.454, 4.445, 10.561], [-7.707, 4.506, 10.555], [-4.645, 2.81, 12.308], [-10.674, 0.675, 12.303], [-8.622, 3.108, 13.365], [-2.647, 0.309, 13.336], [-12.47, 3.188, 13.518], [-6.373, 0.296, 13.599], [-4.424, 3.027, 14.682], [-10.43, 0.435, 14.622], [-10.463, 3.081, 16.789], [-4.398, 0.398, 16.924], [-6.546, 3.05, 15.974], [-12.595, 0.441, 15.8], [-6.017, 3.068, 18.372], [-12.083, 0.436, 18.18], [-14.187, 3.076, 17.161], [-8.154, 0.415, 17.429], [-11.93, 3.104, 20.265], [-5.958, 0.41, 20.57], [-8.132, 3.102, 19.633], [-14.195, 0.383, 19.41]]}}, {"contact_face": "(010)", "contact_strains_percent": [5.2, -1.1], "area_angstrom2": 65.5, "formula": "C64Ba18Si82", "electron_barrier_eV": 0.67, "hole_barrier_eV": 2.46, "interface_energy_J_per_m2": 1.9, "rough_electron_barrier_at_the_opposite_face_eV": null, "k_mesh": [6, 2, 1], "largest_force_eV_per_angstrom": 0.059, "relaxation_settled": true, "thickest_mixed_layer_angstrom": 0.0, "contact_atoms": 33, "contact_atoms_over_3.6_angstrom_from_the_semiconductors": 23, "structure_from_the_learned_potential": {"lattice_angstrom": [[0.0, 5.327, 0.0], [-12.303, 0.0, 0.0], [-3.216, 1.027, 38.165]], "species": ["Ba", "Ba", "Ba", "Ba", "Ba", "Ba", "Si", "Si", "Si", "C", "C", "C", "C", "C", "C", "C", "C", "Si", "Si", "Si", "Si", "Si", "Si", "Si", "Si", "C", "C", "C", "C", "C", "C", "C", "C", "Si", "Si", "Si", "Si", "Si", "Si", "Si", "Si", "C", "C", "C", "C", "C", "C", "C", "C", "Si", "Si", "Si", "Si", "Si", "Si", "Si", "Si", "C", "C", "C", "C", "C", "C", "C", "C", "Si", "Si", "Si", "Si", "Si", "Si", "Si", "Si", "C", "C", "C", "C", "C", "C", "C", "C", "Si", "Si", "Si", "Si", "Si", "Si", "Si", "Si", "C", "C", "C", "C", "C", "C", "C", "C", "Si", "Si", "Si", "Si", "Si", "Si", "Si", "Si", "C", "C", "C", "C", "C", "C", "C", "C", "Si", "Si", "Si", "Si", "Si", "Si", "Si", "Si", "C", "C", "C", "C", "C", "C", "C", "C", "Si", "Si", "Si", "Si", "Si", "Si", "Si", "Si", "Si", "Si", "Si", "Ba", "Ba", "Ba", "Ba", "Ba", "Ba", "Si", "Si", "Si", "Si", "Si", "Si", "Ba", "Ba", "Ba", "Ba", "Ba", "Ba", "Si", "Si", "Si", "Si", "Si", "Si"], "cartesian_positions_angstrom": [[-0.627, 2.037, -13.23], [-8.653, 2.034, -13.229], [-4.635, 1.966, -12.716], [-7.833, 4.937, -10.338], [-1.407, 4.941, -10.347], [-10.765, 2.464, -9.89], [-5.861, 2.118, -9.746], [-3.377, 2.122, -9.75], [-4.619, 4.22, -9.735], [-10.768, 4.407, -7.925], [-6.149, 1.796, -7.888], [-3.084, 1.796, -7.893], [-12.306, 1.755, -7.89], [-9.229, 1.754, -7.888], [-4.616, 4.446, -7.845], [-7.685, 4.441, -7.791], [-1.548, 4.442, -7.796], [-0.015, 3.541, -7.289], [-9.218, 3.541, -7.287], [-7.725, 0.883, -7.273], [-1.506, 0.884, -7.276], [-10.768, 0.831, -7.287], [-6.184, 3.581, -7.24], [-3.046, 3.581, -7.241], [-4.615, 0.897, -7.259], [-12.296, 3.547, -5.343], [-1.547, 0.899, -5.344], [-9.234, 3.546, -5.342], [-10.766, 0.878, -5.346], [-6.143, 3.547, -5.33], [-7.68, 0.9, -5.342], [-3.084, 3.547, -5.331], [-4.613, 0.887, -5.354], [-10.765, 4.433, -4.74], [-12.299, 1.775, -4.745], [-7.695, 4.441, -4.748], [-9.232, 1.775, -4.744], [-4.614, 4.435, -4.728], [-6.153, 1.776, -4.729], [-1.532, 4.44, -4.748], [-3.074, 1.776, -4.729], [-10.765, 4.44, -2.836], [-12.303, 1.776, -2.836], [-7.69, 4.44, -2.836], [-9.227, 1.776, -2.836], [-4.614, 4.44, -2.836], [-6.152, 1.776, -2.836], [-1.538, 4.44, -2.836], [-3.076, 1.776, -2.836], [-9.227, 5.327, -2.205], [-10.765, 2.664, -2.205], [-6.152, 5.327, -2.205], [-7.69, 2.664, -2.205], [-3.076, 5.327, -2.205], [-4.614, 2.664, -2.205], [0.0, 0.0, -2.205], [-1.538, 2.664, -2.205], [-9.227, 5.327, -0.312], [-10.765, 2.664, -0.312], [-6.152, 5.327, -0.312], [-7.69, 2.664, -0.312], [-3.076, 5.327, -0.312], [-4.614, 2.664, -0.312], [0.0, 0.0, -0.312], [-1.538, 2.664, -0.312], [-10.765, 4.44, 0.312], [-12.303, 1.776, 0.312], [-7.69, 4.44, 0.312], [-9.227, 1.776, 0.312], [-4.614, 4.44, 0.312], [-6.152, 1.776, 0.312], [-1.538, 4.44, 0.312], [-3.076, 1.776, 0.312], [-10.765, 4.44, 2.199], [-12.303, 1.776, 2.199], [-7.69, 4.44, 2.199], [-9.227, 1.776, 2.199], [-4.614, 4.44, 2.199], [-6.152, 1.776, 2.199], [-1.538, 4.44, 2.199], [-3.076, 1.776, 2.199], [-12.303, 3.552, 2.83], [-1.538, 0.888, 2.83], [-9.227, 3.552, 2.83], [-10.765, 0.888, 2.83], [-6.152, 3.552, 2.83], [-7.69, 0.888, 2.83], [-3.076, 3.552, 2.83], [-4.614, 0.888, 2.83], [-12.3, 3.555, 4.728], [-1.535, 0.897, 4.733], [-9.23, 3.546, 4.728], [-10.762, 0.888, 4.745], [-6.152, 3.553, 4.718], [-7.693, 0.89, 4.746], [-3.07, 3.553, 4.719], [-4.616, 0.891, 4.735], [-10.763, 4.432, 5.356], [-12.297, 1.785, 5.358], [-7.695, 4.426, 5.336], [-9.231, 1.782, 5.373], [-4.607, 4.43, 5.327], [-6.154, 1.79, 5.35], [-1.534, 4.445, 5.336], [-3.076, 1.784, 5.347], [-4.605, 4.421, 7.211], [-1.533, 4.453, 7.221], [-7.695, 4.412, 7.225], [-10.758, 4.43, 7.258], [-3.08, 1.788, 7.25], [-12.298, 1.79, 7.265], [-6.155, 1.798, 7.262], [-9.235, 1.785, 7.302], [-6.15, 5.318, 7.759], [-3.08, 5.326, 7.824], [-12.293, 5.331, 7.852], [-9.213, 5.316, 7.853], [-1.538, 2.689, 7.857], [-4.607, 2.666, 7.9], [-7.697, 2.66, 7.927], [-10.78, 2.673, 7.945], [-6.147, 5.309, 9.579], [-3.1, 5.318, 9.703], [-12.282, 5.326, 9.733], [-9.175, 5.303, 9.728], [-1.552, 2.709, 9.749], [-4.603, 2.65, 9.929], [-10.814, 2.674, 9.957], [-7.702, 2.632, 9.992], [-4.662, 4.507, 10.353], [-1.546, 4.512, 10.376], [-7.603, 4.497, 10.396], [-2.991, 1.714, 10.404], [-6.131, 1.657, 10.415], [-0.118, 1.72, 10.439], [-10.72, 4.535, 10.459], [-9.311, 1.669, 10.521], [-1.614, 0.84, 12.346], [-5.965, 0.099, 12.355], [-10.072, 0.406, 12.598], [-3.918, 3.01, 13.284], [-7.939, 2.875, 13.311], [-11.943, 3.237, 13.374], [-5.836, 0.343, 16.01], [-9.918, 0.396, 16.017], [-1.696, 0.455, 15.938], [-7.874, 3.041, 16.922], [-11.974, 3.078, 16.928], [-3.768, 3.059, 16.88], [-5.815, 3.047, 18.289], [-9.919, 3.059, 18.315], [-1.731, 3.067, 18.283], [-7.868, 0.388, 19.236], [-11.976, 0.404, 19.231], [-3.766, 0.396, 19.215], [-5.849, 3.061, 21.866], [-9.864, 3.062, 21.873], [-1.708, 3.061, 21.829], [-7.858, 0.392, 22.798], [-11.968, 0.4, 22.79], [-3.75, 0.4, 22.78], [-5.808, 0.398, 24.145], [-9.905, 0.393, 24.151], [-1.711, 0.386, 24.228]]}, "structure_relaxed_in_r2scan": {"lattice_angstrom": [[0.0, 5.327, 0.0], [-12.303, 0.0, 0.0], [-3.233, 0.95, 38.226]], "species": ["Ba", "Ba", "Ba", "Ba", "Ba", "Ba", "Si", "Si", "Si", "C", "C", "C", "C", "C", "C", "C", "C", "Si", "Si", "Si", "Si", "Si", "Si", "Si", "Si", "C", "C", "C", "C", "C", "C", "C", "C", "Si", "Si", "Si", "Si", "Si", "Si", "Si", "Si", "C", "C", "C", "C", "C", "C", "C", "C", "Si", "Si", "Si", "Si", "Si", "Si", "Si", "Si", "C", "C", "C", "C", "C", "C", "C", "C", "Si", "Si", "Si", "Si", "Si", "Si", "Si", "Si", "C", "C", "C", "C", "C", "C", "C", "C", "Si", "Si", "Si", "Si", "Si", "Si", "Si", "Si", "C", "C", "C", "C", "C", "C", "C", "C", "Si", "Si", "Si", "Si", "Si", "Si", "Si", "Si", "C", "C", "C", "C", "C", "C", "C", "C", "Si", "Si", "Si", "Si", "Si", "Si", "Si", "Si", "C", "C", "C", "C", "C", "C", "C", "C", "Si", "Si", "Si", "Si", "Si", "Si", "Si", "Si", "Si", "Si", "Si", "Ba", "Ba", "Ba", "Ba", "Ba", "Ba", "Si", "Si", "Si", "Si", "Si", "Si", "Ba", "Ba", "Ba", "Ba", "Ba", "Ba", "Si", "Si", "Si", "Si", "Si", "Si"], "cartesian_positions_angstrom": [[-0.64, 2.122, -13.22], [-8.621, 2.122, -13.221], [-4.627, 2.045, -12.721], [-7.94, 4.992, -10.258], [-1.301, 4.992, -10.262], [-10.767, 2.405, -9.868], [-5.913, 2.148, -9.739], [-3.322, 2.15, -9.742], [-4.618, 4.234, -9.699], [-10.766, 4.404, -7.95], [-6.148, 1.798, -7.889], [-3.082, 1.798, -7.891], [-12.307, 1.747, -7.884], [-9.224, 1.748, -7.884], [-4.615, 4.441, -7.825], [-7.678, 4.435, -7.787], [-1.55, 4.436, -7.788], [-0.01, 3.54, -7.285], [-9.219, 3.54, -7.284], [-7.714, 0.882, -7.26], [-1.516, 0.882, -7.261], [-10.766, 0.818, -7.28], [-6.181, 3.577, -7.216], [-3.047, 3.577, -7.217], [-4.615, 0.9, -7.252], [-12.295, 3.545, -5.349], [-1.546, 0.897, -5.344], [-9.237, 3.544, -5.349], [-10.766, 0.876, -5.353], [-6.145, 3.544, -5.322], [-7.682, 0.898, -5.344], [-3.083, 3.544, -5.323], [-4.614, 0.887, -5.352], [-10.766, 4.43, -4.74], [-12.3, 1.775, -4.745], [-7.697, 4.438, -4.745], [-9.232, 1.775, -4.744], [-4.614, 4.434, -4.726], [-6.153, 1.775, -4.726], [-1.532, 4.438, -4.745], [-3.075, 1.775, -4.726], [-10.765, 4.44, -2.836], [-12.303, 1.776, -2.836], [-7.69, 4.44, -2.836], [-9.227, 1.776, -2.836], [-4.614, 4.44, -2.836], [-6.152, 1.776, -2.836], [-1.538, 4.44, -2.836], [-3.076, 1.776, -2.836], [-9.227, 5.327, -2.205], [-10.765, 2.664, -2.205], [-6.152, 5.327, -2.205], [-7.69, 2.664, -2.205], [-3.076, 5.327, -2.205], [-4.614, 2.664, -2.205], [0.0, 0.0, -2.205], [-1.538, 2.664, -2.205], [-9.227, 5.327, -0.312], [-10.765, 2.664, -0.312], [-6.152, 5.327, -0.312], [-7.69, 2.664, -0.312], [-3.076, 5.327, -0.312], [-4.614, 2.664, -0.312], [0.0, 0.0, -0.312], [-1.538, 2.664, -0.312], [-10.765, 4.44, 0.312], [-12.303, 1.776, 0.312], [-7.69, 4.44, 0.312], [-9.227, 1.776, 0.312], [-4.614, 4.44, 0.312], [-6.152, 1.776, 0.312], [-1.538, 4.44, 0.312], [-3.076, 1.776, 0.312], [-10.765, 4.44, 2.199], [-12.303, 1.776, 2.199], [-7.69, 4.44, 2.199], [-9.227, 1.776, 2.199], [-4.614, 4.44, 2.199], [-6.152, 1.776, 2.199], [-1.538, 4.44, 2.199], [-3.076, 1.776, 2.199], [-12.303, 3.552, 2.83], [-1.538, 0.888, 2.83], [-9.227, 3.552, 2.83], [-10.765, 0.888, 2.83], [-6.152, 3.552, 2.83], [-7.69, 0.888, 2.83], [-3.076, 3.552, 2.83], [-4.614, 0.888, 2.83], [-12.301, 3.553, 4.731], [-1.536, 0.895, 4.738], [-9.231, 3.547, 4.729], [-10.763, 0.887, 4.749], [-6.152, 3.552, 4.721], [-7.693, 0.888, 4.752], [-3.071, 3.552, 4.723], [-4.617, 0.89, 4.743], [-10.764, 4.431, 5.351], [-12.299, 1.783, 5.357], [-7.695, 4.424, 5.336], [-9.231, 1.784, 5.37], [-4.61, 4.428, 5.328], [-6.154, 1.791, 5.351], [-1.534, 4.444, 5.336], [-3.077, 1.783, 5.348], [-4.608, 4.421, 7.214], [-1.535, 4.451, 7.222], [-7.693, 4.414, 7.225], [-10.759, 4.431, 7.25], [-3.078, 1.786, 7.258], [-12.301, 1.789, 7.267], [-6.154, 1.796, 7.265], [-9.234, 1.787, 7.298], [-6.152, 5.32, 7.772], [-3.084, 5.322, 7.829], [-12.293, 5.328, 7.852], [-9.213, 5.317, 7.849], [-1.537, 2.692, 7.868], [-4.607, 2.665, 7.905], [-7.696, 2.661, 7.935], [-10.781, 2.675, 7.938], [-6.15, 5.314, 9.59], [-3.102, 5.311, 9.706], [-12.281, 5.32, 9.726], [-9.177, 5.3, 9.711], [-1.544, 2.71, 9.766], [-4.596, 2.653, 9.925], [-10.803, 2.674, 9.941], [-7.697, 2.64, 9.977], [-4.672, 4.508, 10.372], [-1.543, 4.515, 10.384], [-7.612, 4.507, 10.427], [-2.989, 1.71, 10.413], [-6.128, 1.663, 10.435], [-0.099, 1.716, 10.456], [-10.716, 4.53, 10.446], [-9.297, 1.669, 10.505], [-1.638, 0.838, 12.354], [-5.957, 0.045, 12.353], [-10.022, 0.398, 12.555], [-3.898, 3.016, 13.303], [-7.886, 2.884, 13.293], [-11.937, 3.2, 13.379], [-5.822, 0.344, 16.004], [-9.923, 0.392, 15.992], [-1.743, 0.445, 15.955], [-7.877, 3.039, 16.889], [-11.984, 3.085, 16.901], [-3.776, 3.059, 16.886], [-5.828, 3.052, 18.29], [-9.926, 3.056, 18.294], [-1.728, 3.063, 18.291], [-7.877, 0.389, 19.241], [-11.978, 0.402, 19.241], [-3.777, 0.396, 19.245], [-5.846, 3.057, 21.867], [-9.884, 3.057, 21.869], [-1.71, 3.068, 21.847], [-7.863, 0.407, 22.764], [-11.971, 0.412, 22.792], [-3.754, 0.412, 22.79], [-5.823, 0.383, 24.159], [-9.901, 0.382, 24.162], [-1.711, 0.387, 24.253]]}}], "notes_on_the_results": {"why_null": "Values of rough_electron_barrier_at_the_opposite_face_eV that aren't known to be sound are left out.", "notes": ["the search could add or remove atoms at the chemical potentials given, as if from a reservoir, and the interface energy includes what that gained; had the two crystals been their only source, with pure elements left over, the same cells would give 1.79 J/m², or less if those elements reacted in turn", "in cell 2 the thin contact has sheared, changed its structure or lost its order, as most atoms in its middle have left its crystal's sites, and the interface energy includes what that gained"]}, "run_times": ["structure search with the learned potential PET-MAD, 3 runs (106 to 164 atoms): 514 to 560 s each on 16 vCPUs (AMD EPYC, Intel Xeon).", "r²SCAN relaxation in our DFT code, 3 runs (106 to 164 atoms): 73 to 278 s each on 16 vCPUs (AMD EPYC, Intel Xeon).", "r²SCAN single point in our DFT code (106 atoms): 90 s on 16 vCPUs (AMD EPYC).", "r²SCAN single point in our DFT code, 2 runs (160 to 164 atoms): 74 to 82 s each on 16 vCPUs (AMD EPYC).", "structure search with the learned potential PET-MAD (162 atoms): 713 s on 16 vCPUs (Intel Xeon)."]}